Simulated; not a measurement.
{"formula": "RuSe2", "space_group": "Pa-3", "property": "effective masses", "method": {"name": "r²SCAN without spin–orbit coupling or phonons, as the bare bands' conductivity masses, averaged over each edge's carriers at 300 K", "program": "The DFT code and BoltzTraP2 26.3.1", "known_error": "We have no test on the edges of a gap that may lie between d levels, whose masses depend strongly on the functional."}, "notes": ["The distance to the next band is the least at one k-point, among the states within 0.1 eV of the edge.", "Coordinates of k are in the reciprocal axes of the conventional cell."], "caution": "Some of these results are doubtful; see the notes after them.", "values": {"electron_mass_mₑ": 0.34, "electron_density_of_states_mass_mₑ": 0.33, "effective_density_of_conduction_states_at_300_K_per_cm3": 4.7e+18, "conduction_bottom_at": "Γ", "distance_to_the_next_conduction_band_eV": 1.44, "hole_mass_mₑ": 1.9, "hole_density_of_states_mass_mₑ": 5.6, "effective_density_of_valence_states_at_300_K_per_cm3": 3.4e+20, "valence_top_at": "near k = (0.41, 0, 0)", "distance_to_the_next_valence_band_eV": 0.0}, "structure": {"cell": {"a": 5.971}, "sites": [["Ru", "4a", 0, 0, 0], ["Se", "8c", 0.3803, 0.3803, 0.3803]], "relaxed_in": "r²SCAN", "starting_structure": "a measured one from the Crystallography Open Database"}, "ground_state": {"method": "r²SCAN", "program": "dft", "energy_above_hull_meV_per_atom": 0, "magnetic_order": "none"}, "notes_on_the_results": {"notes": ["The gap of these bands, 0.50 eV, is well under HSE06's with spin–orbit coupling, 1.25, but HSE06 can overstate the gaps of such compounds, so either may be the nearer.", "The remaining notes are on the crystal's structure and ground state.", "At its size, the gap in r²SCAN is typically 20 to 40% too narrow, by our tests, and can be under half the real one."]}, "run_times": {"this_property": ["r²SCAN single point with band energies, 2 runs (12 atoms, 108 k-points): 5 s (bands at 1 k-point) and 7 s (bands at 22 k-points) on 4 vCPUs (AMD EPYC).", "r²SCAN single point with band energies, 5 runs (12 atoms, 108 k-points): from 6 s (bands at 126 k-points) to 15 s (bands at 320 k-points) on 16 vCPUs (AMD EPYC), summing to 56 s.", "BoltzTraP2, band interpolation and Boltzmann transport (12 atoms, 7 bands, 501 irreducible k-points): 14 s on 4 vCPUs (AMD EPYC).", "Together these used 17 vCPU-minutes."]}}